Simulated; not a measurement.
{"material": "amorphous SiO₂/largely crystalline HfO₂ with an oxide layer of 50% La and 50% W, at 10.9×10¹⁴ cations/cm²", "family": "thinner and thicker dipole layers between amorphous silica and largely crystalline hafnia", "design": {"dopant": "W", "codopant": "La", "share": 50, "cations": 12}, "added_cations_1e14_per_cm2": {"La": 5.44, "W": 5.44}, "method": "Learned potentials made this structure. NEP89 quenched the two films, and PET-MAD relaxed them, and then, with every mass set to 25 u, melted the middle of the stack at 5000 K, held it at 3200 K for 4.5 ps, cooled it to 1400 K in 9 ps and then to 100 K, and relaxed it. r²SCAN at 500 eV (PAW, Γ point, dipole correction) then relaxed it for up to 12 steps, towards 0.12 eV/Å. Atoms tagged 0 stayed where the potentials put them, and those tagged 2 moved as one body. The undoped stacks' and crystalline oxides' values were calculated beforehand in the DFT code, with the same PAW files. A threshold shift is the vacuum step of a blank, which is the same stack with a layer of HfO₂, less this stack's. The blank's layer has as many cations as this one. What HSE06 adds to the blank is taken from a blank with eight. No cell was tested for whether bonds still join the silica to the hafnia.", "check_against_measurements": "At this dose the method failed its check. With La, Al and Y, mean shifts from the blank were 0.37 V off, where predicting no shift gives 0.29, though the three came out in the measured order. From the stack with no layer, which wasn't the check's zero, they were 0.20 V off. The measured values were interpolated or scaled from other doses, and the other elements and quantities are unchecked at this one. Measured with La alone, in other stacks: −55 mV for each 10¹⁴/cm² (Suarez-Segovia et al., IEEE Electron Device Letters), and −0.35 V from a cap of unknown dose (Sato et al., VLSI Symposium 2008). No measured shift was compared for W.", "limits": "There is no silicon channel, gate metal or fixed charge, and the layer was put at the interface by hand. The potentials have no explicit long-range electrostatics. PET-MAD's energies favour large dipoles more than r²SCAN's do, so it probably exaggerates differences between layers. The slab's free faces can set its gap. The melt's height is fixed by an assumed volume for each oxide, which the added thickness mostly repeats.", "note": "This is one small glass. Its step scatters from glass to glass by 0.6 to 1.2 V, depending on the layer, so only the mean of many is a prediction. A state's shares are as the DFT code divides it among the atoms, and another division would give other shares.", "zero_of_the_shifts": "The blank only adds HfO₂ to HfO₂, which should shift nothing, yet its vacuum step lies 0.41 ± 0.05 V from that of the stack with no layer, for an unknown cause. So the zero of these shifts is unsure by about that much, and those from the blank were mostly more negative than the measured ones.", "threshold_shift_of_all_cells_V": {"mean": -0.725, "standard_error": 0.071, "cells": 125, "mean_from_the_stack_with_no_layer": -0.318}, "r2SCAN": {"vacuum_step_hafnia_less_silica_eV": -0.061, "slab_gap_eV": 2.918, "highest_filled_state_shares": {"O": 0.95, "Si": 0.0, "Hf": 0.04, "W": 0.0, "La": 0.0}, "lowest_empty_state_shares": {"O": 0.41, "Si": 0.0, "Hf": 0.0, "W": 0.54, "La": 0.05}, "threshold_shift_V": -1.817, "largest_force_left_eV_per_angstrom": 0.096, "dopants": {"La": {"effective_coordination_number": 5.95, "oxygen_bond_angstrom": 2.442, "share_of_its_oxygens_on_Si": 0.15, "share_of_its_oxygens_on_Hf": 0.52}, "W": {"effective_coordination_number": 4.0, "oxygen_bond_angstrom": 1.786, "share_of_its_oxygens_on_Si": 0.08, "share_of_its_oxygens_on_Hf": 0.25}}, "Si_O_Si_bridges": 44, "oxygens_on_one_Si": 8, "O_O_bonds": 0}, "structure_from_the_learned_potentials": {"cell_angstrom": [10.5, 10.5, 32.0], "elements": "O O O O O O Si O O O O Si O Si O O O O O O Si Si O O O Si O O Si Si O O Si O O O Si Si O O O Si O Si O Si O O O O O Si Si Si O O Si Si O Si O Si O Si O O O Si O O O Si O O O Hf O O O Hf Hf Hf O O O Hf Hf O O O O O O O O O O O Hf O O Hf O Hf O Hf O O Hf Hf O O Hf O O Hf Hf Hf O O O O O Hf Hf Hf O O O O O O Hf O O O Hf Hf O O Hf Hf O O O O W O O O W La La O O O O O O O W O O O O O O La W O O O La O La W O O O O W La O", "tags": "100011010110110101000100011010111101001101001011100110001101101100100010121122221211212212122221111112212112212121122112222121111212211211122212111111111111111111111111111111111111111", "positions_angstrom": [[0.213, 7.117, 10.622], [0.661, 9.747, 8.193], [6.392, 0.08, 5.928], [7.056, 6.276, 7.818], [9.09, 1.096, 11.795], [6.543, 4.408, 9.619], [3.548, 4.322, 8.44], [0.668, 0.261, 13.16], [1.014, 5.761, 5.57], [2.239, 8.747, 10.288], [7.169, 5.503, 11.918], [2.032, 4.522, 5.869], [3.803, 6.945, 11.546], [6.421, 9.291, 9.938], [0.21, 8.219, 6.075], [8.553, 2.053, 9.462], [8.786, 9.761, 6.918], [3.526, 5.398, 9.611], [6.623, 9.384, 8.342], [3.448, 2.837, 9.087], [7.683, 5.137, 8.749], [3.643, 8.493, 11.051], [4.848, 4.446, 7.471], [6.923, 8.059, 5.993], [3.56, 4.6, 5.217], [10.334, 5.994, 9.507], [4.886, 4.403, 11.666], [0.083, 6.417, 7.982], [1.644, 10.041, 9.478], [8.781, 2.547, 7.943], [6.259, 3.973, 14.79], [2.395, 4.734, 11.984], [2.918, 7.157, 19.389], [3.761, 9.316, 12.464], [0.452, 0.403, 5.815], [0.666, 2.714, 11.927], [10.4, 6.648, 6.372], [6.131, 1.59, 6.496], [0.591, 4.62, 10.004], [8.797, 7.407, 12.486], [1.228, 3.154, 5.42], [0.882, 4.251, 11.562], [7.602, 1.926, 7.055], [0.953, 1.858, 6.381], [7.108, 7.983, 10.629], [5.069, 4.354, 5.864], [8.758, 5.775, 9.76], [4.846, 9.032, 10.154], [0.556, 0.202, 19.168], [2.431, 1.623, 6.991], [10.278, 2.245, 7.435], [0.214, 1.113, 11.889], [7.871, 1.514, 10.836], [3.51, 1.493, 8.183], [5.62, 2.829, 5.544], [5.017, 1.381, 7.649], [7.246, 7.149, 12.034], [6.441, 4.238, 11.23], [8.871, 6.285, 5.885], [3.681, 5.373, 11.211], [0.848, 0.504, 10.504], [7.275, 6.494, 6.226], [7.035, 2.755, 11.544], [10.3, 6.959, 12.186], [2.263, 4.556, 7.481], [8.531, 4.134, 7.811], [6.923, 0.213, 10.583], [10.399, 9.663, 6.748], [6.222, 5.468, 5.472], [3.064, 0.186, 8.992], [0.775, 7.716, 13.224], [7.186, 9.444, 6.807], [9.343, 9.529, 21.116], [4.041, 10.248, 26.77], [6.278, 9.117, 20.774], [4.013, 5.383, 21.575], [9.277, 2.601, 24.769], [7.537, 7.808, 26.725], [7.543, 10.25, 26.773], [5.788, 3.849, 26.353], [5.63, 2.685, 22.593], [7.54, 1.19, 25.248], [7.299, 5.309, 19.515], [6.94, 1.36, 16.483], [4.038, 2.555, 26.72], [0.524, 0.192, 21.365], [4.043, 6.435, 25.247], [9.29, 0.071, 24.959], [0.657, 6.704, 23.012], [4.037, 4.998, 26.778], [2.288, 4.298, 21.054], [2.283, 2.595, 24.768], [0.543, 4.995, 26.783], [9.285, 7.849, 24.767], [5.792, 0.072, 24.956], [9.31, 6.758, 21.236], [1.778, 7.489, 18.297], [7.552, 9.265, 22.95], [2.28, 2.794, 22.639], [7.566, 6.741, 23.144], [0.506, 3.973, 22.809], [5.793, 9.1, 26.345], [5.786, 2.598, 24.765], [7.691, 5.532, 21.469], [7.538, 5.0, 26.782], [9.257, 2.826, 22.645], [2.215, 1.666, 20.916], [0.533, 2.553, 26.723], [9.287, 3.85, 26.357], [5.858, 8.102, 22.648], [5.792, 5.319, 24.963], [3.98, 1.471, 23.062], [7.54, 6.438, 25.253], [3.958, 6.705, 23.125], [2.043, 9.435, 21.048], [2.294, 9.097, 26.346], [0.544, 6.432, 25.25], [9.33, 8.181, 22.691], [3.974, 4.004, 23.032], [2.299, 7.844, 24.761], [7.533, 2.557, 26.726], [4.047, 7.806, 26.718], [9.291, 5.323, 24.97], [2.284, 8.19, 22.662], [4.04, 1.186, 25.245], [0.487, 5.44, 21.346], [0.413, 0.132, 16.268], [0.542, 9.284, 22.993], [0.528, 1.454, 23.04], [0.548, 7.803, 26.717], [7.59, 1.425, 23.112], [2.292, 5.317, 24.96], [9.291, 9.102, 26.35], [2.341, 6.861, 20.954], [9.307, 4.209, 21.008], [0.541, 10.244, 26.776], [0.441, 9.374, 14.612], [7.614, 0.155, 21.411], [5.783, 6.52, 21.291], [2.288, 0.069, 24.957], [0.539, 1.185, 25.25], [2.289, 3.849, 26.353], [4.135, 9.144, 22.631], [5.793, 7.848, 24.761], [9.044, 9.302, 14.718], [3.654, 7.032, 14.519], [8.151, 4.127, 15.191], [0.707, 7.571, 15.946], [3.784, 5.753, 19.225], [2.188, 2.02, 17.618], [0.633, 1.167, 17.699], [8.114, 3.158, 19.158], [1.538, 5.842, 14.667], [4.832, 0.786, 18.368], [5.717, 6.228, 16.599], [7.58, 0.68, 19.11], [6.688, 9.043, 17.414], [5.372, 9.351, 15.121], [6.292, 7.666, 13.206], [9.891, 2.406, 17.846], [6.45, 0.308, 17.763], [9.048, 7.106, 17.593], [2.625, 9.536, 14.963], [4.034, 8.308, 19.336], [5.316, 3.602, 17.617], [0.024, 5.313, 12.516], [3.476, 4.562, 15.744], [6.144, 7.266, 18.99], [3.998, 8.745, 14.22], [8.665, 5.752, 14.756], [0.487, 5.086, 16.603], [0.33, 5.622, 19.214], [3.438, 3.245, 19.182], [8.055, 4.137, 16.94], [7.496, 7.96, 15.267], [0.219, 6.542, 17.62], [9.215, 1.593, 21.046], [9.294, 2.992, 14.594], [7.387, 3.903, 22.605], [5.978, 1.368, 21.104], [5.171, 4.598, 16.182], [4.086, 10.423, 20.669], [5.095, 3.794, 20.819]]}, "structure_after_r2SCAN": {"cell_angstrom": [10.5, 10.5, 32.0], "elements": "O O O O O O Si O O O O Si O Si O O O O O O Si Si O O O Si O O Si Si O O Si O O O Si Si O O O Si O Si O Si O O O O O Si Si Si O O Si Si O Si O Si O Si O O O Si O O O Si O O O Hf O O O Hf Hf Hf O O O Hf Hf O O O O O O O O O O O Hf O O Hf O Hf O Hf O O Hf Hf O O Hf O O Hf Hf Hf O O O O O Hf Hf Hf O O O O O O Hf O O O Hf Hf O O Hf Hf O O O O W O O O W La La O O O O O O O W O O O O O O La W O O O La O La W O O O O W La O", "tags": "100011010110110101000100011010111101001101001011100110001101101100100010121122221211212212122221111112212112212121122112222121111212211211122212111111111111111111111111111111111111111", "positions_angstrom": [[0.223, 7.152, 10.608], [0.661, 9.747, 8.193], [6.392, 0.08, 5.928], [7.056, 6.276, 7.818], [9.095, 1.094, 11.785], [6.548, 4.435, 9.638], [3.548, 4.322, 8.44], [0.734, 0.322, 13.134], [1.014, 5.761, 5.57], [2.231, 8.78, 10.314], [7.19, 5.554, 11.943], [2.032, 4.522, 5.869], [3.794, 6.97, 11.538], [6.414, 9.31, 9.942], [0.21, 8.219, 6.075], [8.549, 2.059, 9.46], [8.786, 9.761, 6.918], [3.544, 5.403, 9.605], [6.623, 9.384, 8.342], [3.448, 2.837, 9.087], [7.683, 5.137, 8.749], [3.654, 8.521, 11.043], [4.848, 4.446, 7.471], [6.923, 8.059, 5.993], [3.56, 4.6, 5.217], [10.333, 6.017, 9.515], [4.909, 4.443, 11.677], [0.083, 6.417, 7.982], [1.638, 10.059, 9.484], [8.781, 2.547, 7.943], [6.418, 4.151, 14.814], [2.413, 4.741, 11.969], [2.935, 7.415, 19.449], [3.843, 9.383, 12.417], [0.452, 0.403, 5.815], [0.643, 2.753, 11.91], [10.4, 6.648, 6.372], [6.131, 1.59, 6.496], [0.596, 4.649, 10.005], [8.844, 7.469, 12.459], [1.228, 3.154, 5.42], [0.887, 4.288, 11.566], [7.602, 1.926, 7.055], [0.953, 1.858, 6.381], [7.107, 8.028, 10.663], [5.069, 4.354, 5.864], [8.756, 5.792, 9.751], [4.838, 9.016, 10.096], [0.581, 0.369, 19.224], [2.431, 1.623, 6.991], [10.278, 2.245, 7.435], [0.223, 1.149, 11.876], [7.87, 1.533, 10.843], [3.51, 1.493, 8.183], [5.62, 2.829, 5.544], [5.017, 1.381, 7.649], [7.283, 7.204, 12.075], [6.468, 4.282, 11.256], [8.871, 6.285, 5.885], [3.695, 5.395, 11.209], [0.838, 0.55, 10.474], [7.275, 6.494, 6.226], [7.068, 2.795, 11.552], [10.346, 7.014, 12.191], [2.263, 4.556, 7.481], [8.531, 4.134, 7.811], [6.894, 0.249, 10.574], [10.399, 9.663, 6.748], [6.222, 5.468, 5.472], [3.064, 0.186, 8.992], [0.831, 7.778, 13.209], [7.186, 9.444, 6.807], [9.371, 9.775, 21.185], [4.064, 10.503, 26.833], [6.315, 9.355, 20.83], [4.032, 5.629, 21.642], [9.3, 2.856, 24.831], [7.56, 8.063, 26.787], [7.566, 10.505, 26.835], [5.811, 4.104, 26.415], [5.659, 2.931, 22.656], [7.563, 1.445, 25.31], [7.349, 5.532, 19.568], [6.969, 1.59, 16.552], [4.061, 2.81, 26.782], [0.553, 0.43, 21.429], [4.066, 6.69, 25.309], [9.313, 0.326, 25.021], [0.691, 6.961, 23.071], [4.06, 5.253, 26.841], [2.313, 4.548, 21.11], [2.306, 2.85, 24.83], [0.566, 5.25, 26.845], [9.308, 8.104, 24.83], [5.815, 0.327, 25.018], [9.338, 7.004, 21.308], [1.778, 7.738, 18.364], [7.573, 9.522, 23.02], [2.306, 3.044, 22.694], [7.586, 6.989, 23.199], [0.538, 4.239, 22.881], [5.816, 9.355, 26.407], [5.809, 2.853, 24.827], [7.721, 5.775, 21.525], [7.561, 5.255, 26.845], [9.289, 3.069, 22.712], [2.242, 1.917, 20.963], [0.556, 2.808, 26.786], [9.31, 4.105, 26.42], [5.895, 8.348, 22.704], [5.815, 5.574, 25.025], [4.001, 1.723, 23.107], [7.563, 6.693, 25.315], [3.969, 6.949, 23.18], [2.066, 9.672, 21.126], [2.317, 9.352, 26.408], [0.567, 6.687, 25.313], [9.355, 8.435, 22.757], [4.004, 4.263, 23.099], [2.322, 8.099, 24.823], [7.556, 2.812, 26.788], [4.07, 8.061, 26.781], [9.314, 5.578, 25.033], [2.31, 8.442, 22.735], [4.063, 1.441, 25.308], [0.518, 5.691, 21.424], [0.563, 0.211, 16.289], [0.561, 9.545, 23.066], [0.56, 1.714, 23.097], [0.572, 8.058, 26.78], [7.636, 1.677, 23.172], [2.315, 5.572, 25.023], [9.314, 9.356, 26.413], [2.359, 7.106, 21.001], [9.347, 4.459, 21.085], [0.564, 10.499, 26.838], [0.56, 9.458, 14.632], [7.644, 0.401, 21.476], [5.809, 6.748, 21.346], [2.311, 0.324, 25.019], [0.562, 1.44, 25.312], [2.312, 4.104, 26.415], [4.169, 9.382, 22.7], [5.816, 8.102, 24.823], [9.17, 9.412, 14.708], [3.738, 7.182, 14.527], [8.306, 4.352, 15.209], [0.877, 7.709, 15.925], [3.804, 6.017, 19.252], [2.28, 2.132, 17.707], [0.728, 1.272, 17.72], [8.301, 3.425, 19.177], [1.638, 5.939, 14.705], [4.897, 1.039, 18.472], [5.819, 6.434, 16.61], [7.65, 0.967, 19.179], [6.734, 9.286, 17.5], [5.49, 9.508, 15.093], [6.359, 7.737, 13.262], [9.981, 2.516, 17.785], [6.506, 0.558, 17.858], [9.152, 7.35, 17.508], [2.757, 9.698, 14.916], [4.045, 8.568, 19.406], [5.414, 3.844, 17.663], [0.057, 5.368, 12.514], [3.619, 4.737, 15.733], [6.125, 7.468, 19.036], [4.12, 8.877, 14.194], [8.806, 5.982, 14.77], [0.618, 5.259, 16.661], [0.312, 5.85, 19.25], [3.492, 3.491, 19.228], [8.222, 4.385, 16.96], [7.572, 8.162, 15.353], [0.301, 6.737, 17.645], [9.262, 1.846, 21.105], [9.467, 3.24, 14.601], [7.406, 4.15, 22.653], [6.01, 1.602, 21.185], [5.309, 4.787, 16.19], [4.112, 10.685, 20.767], [5.088, 4.012, 20.876]]}, "run_times": ["melt and quench of 2 cells with the learned potential PET-MAD, 64 runs (183 atoms): 2,870 to 6,989 s each on 4 vCPUs (AMD EPYC, Intel Xeon).", "r²SCAN relaxation, 127 runs (183 atoms): 169 to 1,057 s each on 16 vCPUs (AMD EPYC, Intel Xeon).", "HSE06 single point, 3 runs (183 atoms): 567 to 1,254 s each on 16 vCPUs (AMD EPYC, Intel Xeon)."]}